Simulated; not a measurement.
{"formula": "ZnS", "space_group": "P3m1", "property": "Raman spectrum", "method": {"name": "harmonic modes at Γ, from force constants, Born charges and Raman tensors by perturbation theory in r²SCAN, with Placzek's formula for a powder's areas at 532 nm and 300 K, off resonance", "program": "The DFT code, with our own scripts for the modes, their symmetries and their areas", "known_error": "In our tests on 40 insulators, half of 110 measured Raman lines were met within 1.4%, and nine in ten within 7%; the line of largest area was the one that is measured strongest in 8 of 10 crystals (whose spectra we took from memory), and no efficiency was set against a measured one."}, "notes": ["Strongest means of largest area. Widths aren't calculated, and a narrow line may stand taller.", "Only a few kinds of bond are examined in naming a mode's motion, so it may also stretch others.", "Polar modes are given at their transverse frequencies, with only the Raman area that is scattered within about 15 cm⁻¹ of those. Their longitudinal and oblique waves scatter at other frequencies, and are left out of the lines, the total and the shares.", "The remaining notes are on the crystal's structure and ground state.", "The gap in r²SCAN is typically 20 to 30% too narrow, by our tests."], "caution": "Some of these results are doubtful; see the notes after them.", "values": {"lines_allowed_by_symmetry": 38, "strongest_line_cm-1": 273, "strongest_line_percent_of_area": 36, "strongest_line_efficiency_1e-9_per_cm_per_sr": 13, "total_efficiency_1e-9_per_cm_per_sr": 37, "lines": [{"frequency_cm-1": 28, "symmetry": "E", "area_percent_of_strongest": null, "kinetic_energy_and_motion": "Zn 68%, S 32%"}, {"frequency_cm-1": 28, "symmetry": "E", "area_percent_of_strongest": null, "kinetic_energy_and_motion": "Zn 68%, S 32%"}, {"frequency_cm-1": 50, "symmetry": "E", "area_percent_of_strongest": null, "kinetic_energy_and_motion": "Zn 71%, S 29%"}, {"frequency_cm-1": 50, "symmetry": "E", "area_percent_of_strongest": null, "kinetic_energy_and_motion": "Zn 71%, S 29%"}, {"frequency_cm-1": 63, "symmetry": "A1", "area_percent_of_strongest": "<1", "kinetic_energy_and_motion": "Zn 69%, S 31%"}, {"frequency_cm-1": 63, "symmetry": "A1", "area_percent_of_strongest": "<1", "kinetic_energy_and_motion": "Zn 69%, S 31%"}, {"frequency_cm-1": 63, "symmetry": "E", "area_percent_of_strongest": 1, "kinetic_energy_and_motion": "Zn 73%, S 27%"}, {"frequency_cm-1": 64, "symmetry": "E", "area_percent_of_strongest": 4, "kinetic_energy_and_motion": "Zn 73%, S 27%"}, {"frequency_cm-1": 70, "symmetry": "E", "area_percent_of_strongest": 1, "kinetic_energy_and_motion": "Zn 75%, S 25%"}, {"frequency_cm-1": 70, "symmetry": "E", "area_percent_of_strongest": 1, "kinetic_energy_and_motion": "Zn 75%, S 25%"}, {"frequency_cm-1": 72, "symmetry": "E", "area_percent_of_strongest": "<1", "kinetic_energy_and_motion": "Zn 76%, S 24%"}, {"frequency_cm-1": 118, "symmetry": "A1", "area_percent_of_strongest": "<1", "kinetic_energy_and_motion": "Zn 75%, S 25%"}, {"frequency_cm-1": 119, "symmetry": "A1", "area_percent_of_strongest": "<1", "kinetic_energy_and_motion": "Zn 75%, S 25%"}, {"frequency_cm-1": 161, "symmetry": "A1", "area_percent_of_strongest": "<1", "kinetic_energy_and_motion": "Zn 84%, S 16%"}, {"frequency_cm-1": 162, "symmetry": "A1", "area_percent_of_strongest": "<1", "kinetic_energy_and_motion": "Zn 84%, S 16%"}, {"frequency_cm-1": 188, "symmetry": "A1", "area_percent_of_strongest": "<1", "kinetic_energy_and_motion": "Zn 93%"}, {"frequency_cm-1": 188, "symmetry": "A1", "area_percent_of_strongest": "<1", "kinetic_energy_and_motion": "Zn 93%"}, {"frequency_cm-1": 196, "symmetry": "A1", "area_percent_of_strongest": "<1", "kinetic_energy_and_motion": "Zn 97%"}, {"frequency_cm-1": 273, "symmetry": "A1", "area_percent_of_strongest": 66, "kinetic_energy_and_motion": "S 67%, Zn 33%; stretches Zn–S"}, {"frequency_cm-1": 273, "symmetry": "E", "area_percent_of_strongest": 100, "kinetic_energy_and_motion": "S 67%, Zn 33%; stretches Zn–S"}, {"frequency_cm-1": 275, "symmetry": "E", "area_percent_of_strongest": 4, "kinetic_energy_and_motion": "S 68%, Zn 32%; stretches Zn–S"}, {"frequency_cm-1": 275, "symmetry": "E", "area_percent_of_strongest": 49, "kinetic_energy_and_motion": "S 69%, Zn 31%; stretches Zn–S"}, {"frequency_cm-1": 277, "symmetry": "E", "area_percent_of_strongest": 18, "kinetic_energy_and_motion": "S 71%, Zn 29%; stretches Zn–S"}, {"frequency_cm-1": 279, "symmetry": "E", "area_percent_of_strongest": 1, "kinetic_energy_and_motion": "S 71%, Zn 29%; stretches Zn–S"}, {"frequency_cm-1": 282, "symmetry": "E", "area_percent_of_strongest": 2, "kinetic_energy_and_motion": "S 73%, Zn 27%; stretches Zn–S"}, {"frequency_cm-1": 283, "symmetry": "E", "area_percent_of_strongest": "<1", "kinetic_energy_and_motion": "S 74%, Zn 26%; stretches Zn–S"}, {"frequency_cm-1": 285, "symmetry": "E", "area_percent_of_strongest": "<1", "kinetic_energy_and_motion": "S 75%, Zn 25%; stretches Zn–S"}, {"frequency_cm-1": 287, "symmetry": "E", "area_percent_of_strongest": "<1", "kinetic_energy_and_motion": "S 75%, Zn 25%; stretches Zn–S"}, {"frequency_cm-1": 288, "symmetry": "E", "area_percent_of_strongest": "<1", "kinetic_energy_and_motion": "S 76%, Zn 24%; stretches Zn–S"}, {"frequency_cm-1": 338, "symmetry": "A1", "area_percent_of_strongest": "<1", "kinetic_energy_and_motion": "S 95%; stretches Zn–S"}, {"frequency_cm-1": 338, "symmetry": "A1", "area_percent_of_strongest": "<1", "kinetic_energy_and_motion": "S 93%; stretches Zn–S"}, {"frequency_cm-1": 338, "symmetry": "A1", "area_percent_of_strongest": 5, "kinetic_energy_and_motion": "S 93%; stretches Zn–S"}, {"frequency_cm-1": 339, "symmetry": "A1", "area_percent_of_strongest": 1, "kinetic_energy_and_motion": "S 85%; stretches Zn–S"}, {"frequency_cm-1": 339, "symmetry": "A1", "area_percent_of_strongest": "<1", "kinetic_energy_and_motion": "S 84%, Zn 16%; stretches Zn–S"}, {"frequency_cm-1": 340, "symmetry": "A1", "area_percent_of_strongest": "<1", "kinetic_energy_and_motion": "S 75%, Zn 25%; stretches Zn–S"}, {"frequency_cm-1": 341, "symmetry": "A1", "area_percent_of_strongest": "<1", "kinetic_energy_and_motion": "S 76%, Zn 24%; stretches Zn–S"}, {"frequency_cm-1": 342, "symmetry": "A1", "area_percent_of_strongest": "<1", "kinetic_energy_and_motion": "S 70%, Zn 30%; stretches Zn–S"}, {"frequency_cm-1": 342, "symmetry": "A1", "area_percent_of_strongest": 13, "kinetic_energy_and_motion": "S 70%, Zn 30%; stretches Zn–S"}], "optical_modes_by_where_symmetry_allows_them": {"Raman and infrared": "19A1 + 19E"}, "mean_electronic_permittivity": 5.42}, "measured": ["Measured on ZnS (zincblende, F-43m): electronic permittivity 5.14.", "Measured on ZnS (zincblende, F-43m): electronic permittivity 5.", "Measured on ZnS (phase not stated): electronic permittivity 5.14 (298 K)."], "structure": {"cell": {"a": 3.81, "c": 31.133}, "sites": [["Zn", "1a", 0, 0, 0], ["Zn", "1a", 0, 0, 0.2002], ["Zn", "1a", 0, 0, 0.4004], ["Zn", "1a", 0, 0, 0.7002], ["Zn", "1b", "1/3", "2/3", 0.1001], ["Zn", "1b", "1/3", "2/3", 0.5003], ["Zn", "1b", "1/3", "2/3", 0.8001], ["Zn", "1c", "2/3", "1/3", 0.3003], ["Zn", "1c", "2/3", "1/3", 0.6002], ["Zn", "1c", "2/3", "1/3", 0.9001], ["S", "1a", 0, 0, 0.0749], ["S", "1a", 0, 0, 0.2751], ["S", "1a", 0, 0, 0.4753], ["S", "1a", 0, 0, 0.7751], ["S", "1b", "1/3", "2/3", 0.1752], ["S", "1b", "1/3", "2/3", 0.5752], ["S", "1b", "1/3", "2/3", 0.8751], ["S", "1c", "2/3", "1/3", 0.3753], ["S", "1c", "2/3", "1/3", 0.6752], ["S", "1c", "2/3", "1/3", 0.975]], "relaxed_in": "r²SCAN", "starting_structure": "a calculated one from the Materials Project"}, "ground_state": {"method": "r²SCAN", "program": "dft", "energy_above_hull_meV_per_atom": 0, "magnetic_order": "none"}, "notes_on_the_results": {"notes": ["Its lines under 50 cm⁻¹ aren't counted among the strongest, in the shares or in the efficiencies. They lie close to the laser's own line, and their areas go nearly as the inverse square of an unsure frequency. As calculated, and in percent of the strongest line above 50 cm⁻¹, those areas are 14 at 28, 1 at 28, 2 at 50 and 8 at 50 cm⁻¹.", "The line at 273 cm⁻¹ is 66% as strong as the strongest, so the calculation's error could make them change places.", "A spectrum might not resolve the strongest and the lines at 272.8, 274.6 and 274.7 cm⁻¹. As one line, they would have an efficiency of 29.2 × 10⁻⁹ per cm and steradian, but only vibrations that symmetry makes equal count as one line here.", "For the three strongest lines above 50 cm⁻¹, the sites with at least 15% of the kinetic energy are: none in the E line at 273 cm⁻¹; none in the A1 line at 273 cm⁻¹; S5 (27%) and S2 (20%) in the E line at 275 cm⁻¹. An element's sites are numbered in the structure's order.", "With a least direct gap of only 2.72 eV in r²SCAN, the Raman strengths are rough, and in our test a gap of 1.2 eV gave ZnO the wrong strongest line. They grow fast as a gap narrows, so any error in the gap shows in them, and a laser of 2.33 eV that is near the real gap, or above it, gives other strengths, by resonance.", "A separate calculation of its harmonic spectrum, by frozen waves, found no imaginary mode at its own wavevectors."]}, "run_times": {"this_property": ["r²SCAN DFPT Γ-point phonons, permittivity and Born charges with their ground state (20 atoms, 49 k-points, further k-points of its own for the field's response): 2.0 min on 16 vCPUs (AMD EPYC).", "r²SCAN DFPT Raman tensors and χ⁽²⁾ with their ground state (20 atoms, 36 k-points, 242-point k-mesh for the density and further k-points of its own for the field's response): 3.1 min on 16 vCPUs (AMD EPYC).", "Together these used 82 vCPU-minutes."]}}